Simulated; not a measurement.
{"formula": "CsPuMo2O8", "space_group": "P-3m1", "property": "relaxed structure and formation energy", "method": {"name": "r²SCAN", "program": "dft", "known_error": "On compounds of Pa to Cm in our tests, with or without rVV10, it missed over 50 measured formation enthalpies by 0.07 to 0.08 eV per atom and 147 volumes by 2.2% on average."}, "notes": ["A learned potential took the relaxation's first steps, and DFT finished it. No distortion of lower symmetry was looked for, except any that an order of spins or orbitals brings, so the crystal may be unstable against one.", "The values with spin–orbit coupling rest on a further run, with no atom moved and the spins started along c. All the others leave it out. With Pa to Cm we haven't tested the coupling's effect on the formation energy against measurement, and it can differ much between functionals and between programs.", "The hull is built from a list of measured and predicted phases of these elements, in the same method. Most of those were relaxed by a learned potential and then loosely by DFT, which in a few left the potential's cell as it was.", "In our tests the cohesive energies of 22 transition metals missed by 0.4 eV per atom on average, and a compound carries its elements' errors in proportion.", "In our tests the cohesive energies of Th to Cm missed by up to 1 eV per atom.", "The density takes Pu's mass number as 244.", "A label such as O1 counts that element's sites, in the structure's order.", "The formation energy is relative to bcc Cs, distorted δ-Pu (not its usual form, antiferromagnetic in r²SCAN, unlike the real metal), bcc Mo and O₂ molecules.", "Our list of phases has no other structure of this formula, so none was compared.", "A partly filled 5f shell has several states in r²SCAN, and a calculation can end in one that is up to 0.1 eV per atom above the lowest, with another gap and another ranking of the magnetic orders.", "The moments on plutonium are the spins alone, without the orbital moment, which opposes the spin and is usually as large or larger. The real moments on plutonium, and their order, may be quite different, or they may vanish. With five 5f electrons plutonium's real moment is about 1 μB at most, and with six it is zero, so a larger spin here doesn't mean a larger real moment.", "Plutonium has no stable isotope, so this crystal is radioactive.", "Its two gaps alone don't show whether spin–orbit coupling has inverted the bands.", "With spin–orbit coupling a gap in r²SCAN is usually too narrow, unless the bands are inverted, so it needn't be nearer the real one than the gap without.", "r²SCAN can choose the wrong magnetic order, or give one to a crystal that really has none."], "caution": "Some of these results are doubtful; see the notes after them.", "structure": {"cell": {"a": 6.017, "c": 8.391}, "sites": [["Cs", "1a", 0, 0, 0], ["Pu", "1b", 0, 0, 0.5], ["Mo", "2d", "1/3", "2/3", 0.2537], ["O", "2d", "1/3", "2/3", 0.0484], ["O", "6i", 0.1714, 0.8286, 0.323]], "relaxed_in": "r²SCAN", "before_relaxation": {"source": "a calculated one from the Alexandria database", "space_group": "P-3m1", "cell": {"a": 6.122, "c": 8.492}, "sites": [["Cs", "1a", 0, 0, 0], ["Pu", "1b", 0, 0, 0.5], ["Mo", "2d", "1/3", "2/3", 0.2655], ["O", "2d", "1/3", "2/3", 0.059], ["O", "6i", 0.1706, 0.8294, 0.3341]]}}, "values": {"formation_energy_eV_per_atom": -2.525, "energy_above_hull_meV_per_atom": 23, "cohesive_energy_eV_per_atom": 5.68, "band_gap_eV": 0.77, "gap_is_direct": true, "least_direct_gap_eV": 0.77, "density_g_per_cm3": 4.4, "volume_Å3_per_atom": 21.93, "magnetic_order": "ferromagnetic", "kind_of_order_is_decided_in_this_method": false, "net_moment_μB_per_formula_unit": 5.0, "formation_energy_with_spin_orbit_eV_per_atom": -2.512, "band_gap_with_spin_orbit_eV": 0.26, "dimensions_of_bonding": 3, "is_polar": false, "nearest_neighbours_Å": {"Mo–O": 1.72, "Pu–O": 2.32, "Cs–O": 3.25}, "neighbours": {"Cs": "12 O (6 at 3.25 and 6 at 3.50 Å)", "Pu": "6 O at 2.32 Å [PuO₆ octahedron, angles 83 to 97°]", "Mo": "4 O (1 at 1.72 and 3 at 1.79 Å) [MoO₄ tetrahedron]", "O1": "1 Mo at 1.72 Å and 3 Cs at 3.50 Å", "O2": "1 Mo at 1.79 Å, 1 Pu at 2.32 Å and 1 Cs at 3.25 Å"}, "lowest_mixture_of_other_formulas": [{"formula": "Cs2Mo3O10", "space_group": "C2/c", "share_of_atoms": 0.625, "formation_energy_eV_per_atom": -2.223, "structure_is_from": "the Materials Project"}, {"formula": "PuO2", "space_group": "Fm-3m", "share_of_atoms": 0.25, "formation_energy_eV_per_atom": -3.581, "structure_is_from": "the Materials Project"}, {"formula": "MoO2", "space_group": "P2_1/c", "share_of_atoms": 0.125, "formation_energy_eV_per_atom": -2.11, "structure_is_from": "the Materials Project"}], "energy_above_that_mixture_meV_per_atom": 23}, "notes_on_the_results": {"notes": ["Through its 6 O, Pu shares corners with 6 Mo. Through its 4 O, Mo shares corners with 3 Pu. That count leaves out Cs.", "The magnetic order is undecided, since the lowest states are too close to rank with confidence.", "The band gap is direct, at A. Both edges of the gap belong to the majority spin. r²SCAN puts the filled 5f levels of plutonium too high and the empty ones too low, so the real gap may be much wider than r²SCAN's, as it was by 1.5 to 2 eV in our tests of three dioxides.", "A run with spin–orbit coupling can settle in several states, so it was started both afresh and from the saved density of a run without the coupling. The start from the density gives the values with the coupling, since it ended 205 meV per Pu atom below the fresh start, which had no gap, or one under 0.05 eV. These starts can't rule out a still lower state. Each run that read the density was on the DFT code, and its time includes a repeat of the run that saved it."]}, "run_times": {"relaxation_and_ground_state": ["The learned potential PET-OMat, first guess at the structure, which DFT may not use (12 atoms): 7 s on 4 vCPUs (AMD EPYC).", "r²SCAN single point, 4 runs (12 atoms, spin-polarised): from 48 s (36 k-points) to 69 s (144 k-points) on 4 vCPUs (Intel Xeon), summing to 3.9 min.", "r²SCAN single point, 4 runs (24 atoms, spin-polarised): from 11 s (50 k-points, light settings) to 85 s (72 k-points, light settings) on 16 vCPUs, summing to 3.7 min.", "r²SCAN relaxation (12 atoms, 144 k-points, spin-polarised, 6 steps): 52 s on 16 vCPUs (Intel Xeon).", "r²SCAN single point with band energies, 2 runs (12 atoms, 144 k-points, spin-polarised): 25 s (bands at 21 k-points) and 37 s (bands at 84 k-points) on 16 vCPUs (Intel Xeon).", "r²SCAN single point with band energies (12 atoms, 48 k-points, bands at 16 k-points, spin-polarised): 42 s on 4 vCPUs (Intel Xeon).", "r²SCAN+SOC single point with band energies (12 atoms, 48 k-points, bands at 16 k-points): 54 s on 16 vCPUs (AMD EPYC).", "r²SCAN+SOC single point with band energies, 2 runs (12 atoms, 48 k-points): 2.6 min (bands at 16 k-points) and 3.9 min (with a search for the band edges over many further k-points) on 4 vCPUs (Intel Xeon).", "Together these used 2.5 vCPU-hours."]}}